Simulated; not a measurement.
{"formula": "MoSi2", "space_group": "I4/mmm", "property": "the elastic constants, and the bulk, shear and Young's moduli, in a hybrid", "method": {"name": "small strains in a hybrid, starting from the crystal as relaxed in B3LYP", "program": "dft", "run_in": "B3LYP", "as_run": ["The DFT code strained the relaxed crystal in B3LYP. Its stresses are corrected for a coarse k-mesh by runs of r²SCAN. r²SCAN has next to no gap there, so that correction is rough. With unscreened exchange a metal's shear constants may be further off."], "in_general": "The crystal is strained slightly along each independent direction, in the hybrid that relaxed it and its own magnetic order. Each cell's atoms are relaxed on a coarse k-mesh, and r²SCAN's change of stress on a fine one corrects for that, except in a magnetic or correlated insulator, or where a strain nearly closes r²SCAN's gap. The moduli are Hill's means at 0 K. The DFT code relaxes the crystal and each strained cell's atoms, and gives the stresses. Our own scripts combine them and fit the constants.", "caveats": ["Those differ slightly, which adds to the error of any difference between the runs, and can by itself fail a check."]}, "caution": "Some of these results are doubtful; see the notes after them.", "structure": {"cell": {"a": 3.238, "c": 7.87}, "sites": [["Mo", "2a", 0, 0, 0], ["Si", "4e", 0, 0, 0.337]], "relaxed_in": "B3LYP", "starting_structure": "a measured one from the Crystallography Open Database"}, "values": {"bulk_modulus_in_GPa": 198, "shear_modulus_in_GPa": 178, "Young's_modulus_in_GPa": 411}, "notes_on_the_results": {"notes": ["The DFT code strained the relaxed crystal in B3LYP. Its stresses are corrected for a coarse k-mesh by runs of r²SCAN. r²SCAN has next to no gap there, so that correction is rough. With unscreened exchange a metal's shear constants may be further off.", "Elastic constants in GPa (atoms relaxed under strains of about 2%, x along a and y in the plane of a and b): C₁₁ = 394, C₁₂ = 98.5, C₁₃ = 80.8, C₃₃ = 480, C₄₄ = 190, C₆₆ = 177.", "A polycrystal, by Hill's mean: bulk modulus 198 GPa, shear modulus 178 GPa, Young's modulus 411 GPa, Poisson's ratio 0.15.", "With 864 k-points on the coarse mesh in place of 512, the bulk and shear moduli are 198 and 181 GPa, and single strains' stiffnesses move by up to 7%.", "Held at the hybrid's lattice and not its own, and with its atoms relaxed, r²SCAN gives a bulk modulus of 193 GPa and a shear modulus of 182 GPa."], "on_the_method": {"caveats": ["With 864 k-points on the coarse mesh in place of 512, the bulk and shear moduli are 198 and 181 GPa, and single strains' stiffnesses move by up to 7%."]}}, "run_times": {"this_calculation": ["r²SCAN relaxation in a fixed cell for the elastic constants, 5 runs (3 atoms, 23×23×23 k-mesh): from 12 s (3 steps) to 43 s (4 steps) on 16 vCPUs (AMD EPYC), summing to 2.0 min.", "B3LYP relaxation in a fixed cell for the elastic constants, 4 runs (3 atoms, 512 k-points): from 54 s to 23 min (both of those: 4 steps) on 16 vCPUs, summing to 27 min.", "r²SCAN single point for the elastic constants, 8 runs (3 atoms): from 3 s (512 k-points) to 4 s (864 k-points) on 4 vCPUs (AMD EPYC), summing to 30 s.", "r²SCAN single point for the elastic constants, 4 runs (3 atoms, 23×23×23 k-mesh): 6 to 20 s each on 16 vCPUs, summing to 48 s.", "B3LYP single point for the elastic constants, 4 runs (3 atoms, 864 k-points): 42 s to 1.9 min each on 16 vCPUs, summing to 5.8 min.", "Together these used 9.6 vCPU-hours."]}}